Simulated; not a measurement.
{"formula": "Rh3Pb2Se2", "space_group": "R-3m", "property": "electron–phonon coupling and superconductivity", "method": {"name": "Harmonic phonons and their coupling to the electrons by linear response in r²SCAN, without spin–orbit coupling, and then the isotropic Eliashberg equations, with an assumed μ* of 0.13, the conventional value (arXiv:cond-mat/9604124), which we take at the phonons' root mean square energy", "program": "dft", "known_error": "In our tests on 39 superconductors it gave 0.3 to 5.5 times the measured transition temperature, and typically 1.3 times, on 20 its λ was typically 1.5 times the value inferred from experiment, and a few metals that hardly superconduct, or don't, got transitions of up to 12 K."}, "notes": ["The mesh of phonons stands for a supercell 12 Å wide. The electrons' smearing of 0.4 eV, with which the phonons were calculated, can hide a weak charge-density wave. For the sums over the Fermi surface, the phonons and their coupling were interpolated onto a much denser mesh.", "Spin–orbit coupling is left out, which may matter with Pb.", "Our own script gets the gap at 0 K, which is Δ and not 2Δ, from the isotropic transition by Mitrović's fit, the coherence length from that gap, and the penetration depth from λ and the plasma energy, as means over directions for a crystal without defects."], "caution": "Some of these results are doubtful; see the notes after them.", "values": {"electron_phonon_coupling_lambda": 0.48, "lambda_by_the_element_that_moves": {"Rh": 0.22, "Pb": 0.17, "Se": 0.09}, "three_lowest_branches_share_of_lambda_percent": 27, "most_strongly_coupled_share_of_the_zone_that_gives_half_of_lambda_percent": 43, "superconducting_temperature_K": 0.6, "superconducting_temperature_at_other_mu_star_K": {"0.10": 1.1, "0.16": 0.3}, "superconducting_temperature_anisotropic_K": 0.71, "superconducting_temperature_by_mcmillans_formula_K": 0.69, "superconducting_temperature_by_allen_and_dynes_formula_K": 0.71, "superconducting_gap_meV": 0.091, "london_penetration_depth_nm": 92, "coherence_length_nm": 550, "sommerfeld_coefficient_with_phonon_enhancement_mJ_per_K2_per_mol_of_formula_units": 10, "states_of_both_spins_at_fermi_level_per_eV_per_atom": 0.41, "plasma_energy_eV": 2.6, "root_mean_square_fermi_speed_1e6_m_per_s": 0.35, "coupling_weighted_logarithmic_mean_phonon_energy_meV": 9.8, "coupling_weighted_root_mean_square_phonon_energy_meV": 14, "lambda_times_mean_square_phonon_energy_meV2": 87, "phonon_energy_below_which_half_of_lambda_lies_meV": 8.2, "highest_phonon_energy_meV": 33}, "structure": {"cell": {"a": 5.766, "c": 14.632}, "sites": [["Rh", "9d", 0.5, 0, 0.5], ["Pb", "3a", 0, 0, 0], ["Pb", "3b", 0, 0, 0.5], ["Se", "6c", 0, 0, 0.2872]], "relaxed_in": "r²SCAN", "starting_structure": "a calculated one from the Materials Project"}, "ground_state": {"method": "r²SCAN", "program": "dft", "energy_above_hull_meV_per_atom": 0, "magnetic_order": "none"}, "notes_on_the_results": {"notes": ["The anisotropic transition temperature is from equations that let the gap vary over the Fermi surface, and follow the density of states away from the Fermi level. At a quarter of that temperature, the middle 90% of the states at the Fermi level have gaps of 0.074 to 0.139 meV, a spread of 64% of their mean. With a transition under 1 K, that spread is unsure, and isn't among the values.", "With an eighth of the points on the mesh for the Fermi surface, λ comes out 1% lower, and the transition within 0.1 K. The full mesh's density of states is within 3% of the converged one. The phonons' own mesh wasn't refined."]}, "run_times": {"this_property": ["r²SCAN single point, 2 runs (7 atoms): 6 s (4×4×4 k-mesh) and 12 s (9×9×9 k-mesh) on 4 vCPUs (AMD EPYC).", "r²SCAN relaxation (7 atoms, 320 k-points, 2 steps): 14 s on 4 vCPUs (AMD EPYC).", "r²SCAN DFPT electron–phonon coupling with its ground state, Boltzmann resistivity and Eliashberg equations (7 atoms, 6×6×6 k-mesh, 2×2×2 q-mesh, 14×14×14 fine k- and q-mesh): 10 min on 60 vCPUs (Intel Xeon).", "Together these used 10 vCPU-hours."]}}